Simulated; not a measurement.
{"formula": "K2C4O2S2·2H2O", "space_group": "P2_1/c", "property": "band gap", "method": {"name": "HSE06, without phonons or spin–orbit coupling, but for the values that name the coupling", "program": "dft", "known_error": "In our tests on 150 semiconductors to which it gave 1 to 4 eV, HSE06 missed the measured gap by 0.3 eV on average, and was up to about 1 eV too narrow in ionic ones."}, "notes": ["Coordinates of k are in the reciprocal axes of the conventional cell."], "values": {"band_gap_eV": 1.98, "gap_type": "direct", "valence_top_at": "zone-boundary point k = (0.5, 0, 0)", "conduction_bottom_at": "zone-boundary point k = (0.5, 0, 0)", "least_direct_gap_eV": 1.98, "band_gap_with_spin_orbit_eV": 1.98}, "structure": {"cell": {"a": 7.243, "b": 8.285, "c": 8.076, "beta": 112.66}, "sites": [["K", "4e", 0.1242, 0.1564, 0.2306], ["H", "4e", 0.1913, 0.5636, 0.0744], ["H", "4e", 0.2168, 0.7614, 0.6358], ["C", "4e", 0.3495, 0.0246, 0.9608], ["C", "4e", 0.4967, 0.0455, 0.8788], ["O", "4e", 0.1155, 0.6626, 0.0622], ["O", "4e", 0.1697, 0.056, 0.9157], ["S", "4e", 0.4953, 0.1161, 0.6847]], "relaxed_in": "r²SCAN+rVV10", "starting_structure": "a calculated one from the Materials Cloud three-dimensional crystals database, as copied in the data set Massive Atomic Diversity"}, "ground_state": {"method": "r²SCAN+rVV10", "program": "dft", "energy_above_hull_meV_per_atom": 180, "band_gap_eV": 1.51, "magnetic_order": "none"}, "notes_on_the_results": {"notes": ["Spin–orbit coupling doesn't change the gap in r²SCAN on this structure, and so is taken not to change HSE06's."]}, "run_times": {"this_property": ["HSE06 single point with band energies (32 atoms, 24 k-points, bands at 4 k-points): 57 s on 16 vCPUs (AMD EPYC).", "r²SCAN single point (32 atoms, 24 k-points): 12 s on 4 vCPUs (AMD EPYC).", "r²SCAN single point (32 atoms, 90 k-points): 15 s on 16 vCPUs (AMD EPYC).", "r²SCAN single point with band energies, 2 runs (32 atoms, 24 k-points): 10 s (bands at 31 k-points) and 18 s (bands at 74 k-points) on 16 vCPUs (AMD EPYC).", "r²SCAN+SOC single point with band energies (32 atoms, 24 k-points, with a search for the band edges over many further k-points): 21 s on 16 vCPUs (AMD EPYC).", "Together these used 33 vCPU-minutes.", "Of these, the runs added for a study of the band edges with spin–orbit coupling (methods run: r²SCAN, r²SCAN+SOC) used 18 vCPU-minutes.", "A calculation may also rest on runs that weren't added for it."]}}